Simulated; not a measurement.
{"formula": "InGa3N4", "space_group": "Cm", "property": "quasiparticle band gap", "method": {"name": "G₀W₀ from r²SCAN, without phonons or spin–orbit coupling, but for the values that name the coupling", "program": "dft", "known_error": "In our tests on 16 semiconductors with heavy atoms, none an oxide, G₀W₀ from r²SCAN missed the measured band gap by 0.2 eV on average without spin–orbit coupling, and by 0.13 with it."}, "notes": ["For the gap with spin–orbit coupling, each band edge is moved as the coupling moves it in r²SCAN.", "Excitons absorb light below this gap: by some tens of meV in a covalent semiconductor, by up to several tenths of an eV in an oxide, and by 1 to 4 eV where molecular ions or separate groups, such as NO₂⁻ or VO₄³⁻, hold them.", "The DFT code gives the quasiparticle levels, and our own scripts extrapolate them in plane waves and k-points and interpolate them onto a denser mesh of k-points."], "structure": {"cell": {"a": 12.063, "b": 3.266, "c": 5.681, "beta": 117.8}, "sites": [["In", "2a", 0, 0, 0], ["Ga", "2a", 0.2459, 0, 0.5812], ["Ga", "2a", 0.4981, 0, 0.5038], ["Ga", "2a", 0.7542, 0, 0.0913], ["N", "2a", 0.1994, 0, 0.1997], ["N", "2a", 0.4265, 0, 0.7427], ["N", "2a", 0.6864, 0, 0.6925], ["N", "2a", 0.9374, 0, 0.2919]], "relaxed_in": "r²SCAN", "starting_structure": "an ordered model of a disordered alloy, made by putting other elements into a structure from the Materials Project or the Crystallography Open Database and relaxing it with the learned potential PET-OMat"}, "values": {"band_gap_eV": 2.31, "gap_type": "direct", "valence_top_at": "Γ", "conduction_bottom_at": "Γ", "least_direct_gap_eV": 2.31, "numerical_error_eV": 0.06, "quasiparticle_weight_at_valence_top": 0.77, "quasiparticle_weight_at_conduction_bottom": 0.81, "gap_between_the_same_states_in_r²SCAN_eV": 1.39, "gap_between_the_same_states_with_bare_exchange_eV": 8.4, "band_gap_with_spin_orbit_eV": 2.31, "least_direct_gap_with_spin_orbit_eV": 2.31}, "measured": ["Measured on In0.25Ga0.75N (alloy, wurtzite, P63mc): band gap 2.71 eV (film, spectroscopic ellipsometry).", "Measured on InGa3N4 (alloy, P63mc): band gap 2.55 eV (film, 105 nm, 295 K, optical transmission)."], "ground_state": {"method": "r²SCAN", "program": "dft", "energy_above_hull_meV_per_atom": 55, "band_gap_eV": 1.39, "magnetic_order": "none"}, "notes_on_the_results": {"notes": ["On 135 k-points, with the screening and the empty bands cut off at 100 eV, G₀W₀'s gap is an unconverged 2.10 eV. Extrapolating the mesh, from 80 and 135 points, changes that by +0.02 eV. Extrapolating the basis, by runs with harder PAW files and cutoffs of up to 260 eV on a coarser mesh, and by a remainder that is fitted to higher cutoffs in small cells, changes it by +0.19 eV. The numerical error is about ±0.06 eV, mostly from the basis.", "Spin–orbit coupling changes r²SCAN's gap by under 0.02 eV."]}, "run_times": {"this_property": ["G₀W₀@r²SCAN quasiparticle energies with their ground state, 5 runs (8 atoms): from 10 s (6 k-points, 261 bands, 100 eV screening cutoff) to 59 s (6 k-points, 994 bands, 260 eV screening cutoff) on 4 vCPUs, summing to 2.6 min.", "G₀W₀@r²SCAN quasiparticle energies with their ground state (8 atoms, 135 k-points, 261 bands, 100 eV screening cutoff): 21 s on 16 vCPUs (AMD EPYC).", "r²SCAN single point with band energies (8 atoms, 96 k-points, bands at 60 k-points): 13 s on 4 vCPUs (Intel Xeon).", "r²SCAN+SOC single point with band energies (8 atoms, 96 k-points, with a search for the band edges over many further k-points): 9 s on 16 vCPUs (AMD EPYC).", "Together these used 19 vCPU-minutes."]}}